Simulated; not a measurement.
{"formula": "SrCuInS3", "space_group": "P2_1/m", "property": "point defect", "of": {"defect": "Cu vacancy"}, "method": {"name": "DD-RSH-CAM supercell at one k-point, with the atoms held where r²SCAN left them after a search in PBEsol, and corrected for its size", "program": "VASP 6.6.1, with our DFT code for the band gap and the permittivities, and pydefect 0.10.1 for the correction"}, "notes": ["Charges from +1 to −1 were calculated, in a supercell of 48 atoms whose images lie 10.2 Å apart. There, at one mean-value k-point, away from Γ, VASP relaxed seven defect structures with PBEsol, and then, with r²SCAN, the best at each charge that the defect held. A relaxation stops, often at its first step in the second functional, once it is predicted to gain under 4 meV more in the first or 8 meV in the second, and that gain is counted. One that runs out of steps may have up to 50 meV left. The size correction (after Kumagai and Oba) uses a static permittivity of 12 to 21 by axis.", "The remaining notes are on the crystal's structure and ground state.", "r²SCAN puts Cu's and Ag's filled d levels too high, so such a compound's gap is typically 0.6 to 1.1 eV too narrow, and can close."], "caution": "Some of these results are doubtful; see the notes after them.", "values": {"host_band_gap_eV": 2.33, "stable_charges": [0, -1], "transition_levels": [{"charges": "0/-1", "above_valence_band_eV": 0.6, "below_conduction_band_eV": 1.73}]}, "structure": {"cell": {"a": 8.117, "b": 3.914, "c": 8.478, "beta": 104.28}, "sites": [["Sr", "2e", 0.1881, 0.25, 0.2435], ["Cu", "2e", 0.0696, 0.25, 0.5795], ["In", "2e", 0.667, 0.25, 0.1561], ["S", "2e", 0.1117, 0.25, 0.8631], ["S", "2e", 0.56, 0.25, 0.8422], ["S", "2e", 0.7754, 0.25, 0.4702]], "relaxed_in": "r²SCAN", "starting_structure": "a calculated one from the Open Quantum Materials Database"}, "ground_state": {"method": "r²SCAN", "program": "our DFT code", "energy_above_hull_meV_per_atom": 48, "magnetic_order": "none"}, "notes_on_the_results": {"notes": ["VASP then ran DD-RSH-CAM on two of the defect's structures and on the perfect cell, with the atoms held. Those are the states that were stable in r²SCAN or might become so, and the hybrid hasn't tested any other charge. The valence-band top is the perfect cell's highest level, moved by r²SCAN's step from its k-point to the true top, and the gap of 2.3 eV is DD-RSH-CAM's by our DFT code. DD-RSH-CAM's share of exact exchange falls from 100% at short range to 16% at long range, which is the inverse of the crystal's electronic permittivity, and is half way between at 0.4 Å. In our tests DD-RSH-CAM gives Cu₂O its measured gap, but makes those of CuCl, CuBr and CuI 0.5 to 0.8 eV too wide.", "As the Fermi level rises through the gap, the defect's charge goes from 0 to −1. (0/−1) lies 0.60 eV above the valence-band top and 1.73 eV below the conduction-band bottom. No positive state was found to be stable in the gap.", "Counting from the valence-band top, the study from r²SCAN's energies, in HSE06's gap of 1.7 eV, has (0/−1) not settled.", "At a charge of −1, its 4 nearest S (at first 2.34 to 2.42 Å away) move by up to 0.1 Å outwards and 0.1 Å inwards, and its 2 nearest Cu (at first 2.48 Å away) move about 0.15 Å inwards. At a charge of 0, with one unpaired electron and 77% of the atoms' spin on one Cu, its 4 nearest S (at first 2.34 to 2.42 Å away) move by up to 0.2 Å outwards and 0.1 Å inwards, and its 2 nearest Cu (at first 2.48 Å away) move about 0.15 Å inwards.", "At a charge of 0 the structure wasn't relaxed in the hybrid, and may spread the hole too far in so polar a crystal, so its level may be deeper."], "on_the_method": {"known_error": "This sort of defect wasn't checked systematically, but donors' levels deeper than 0.1 eV were 0.4 eV from measured ones on average, and anion vacancies' 0.2 eV."}}, "run_times": {"this_property": ["Our DFT code, r²SCAN DFPT permittivity and Born charges with their ground state (12 atoms, 80 k-points, further k-points of its own for the field's response): 97 s on 16 vCPUs (Intel Xeon).", "Our DFT code, RPA@r²SCAN dielectric matrix at one q-point with its ground state (12 atoms, 2 k-points, 1,089 empty bands, 150 eV screening cutoff): 13 s on 16 vCPUs (AMD EPYC).", "Our DFT code, DD-RSH-CAM single point (12 atoms, 70 k-points): 91 s on 16 vCPUs (AMD EPYC).", "Our DFT code, DD-RSH-CAM's screened stand-in single point with band energies (12 atoms, 70 k-points, bands at 1 k-point): 80 s on 16 vCPUs (AMD EPYC).", "Our DFT code, r²SCAN single point (12 atoms, 36 k-points): 11 s on 4 vCPUs (Intel Xeon).", "Our DFT code, HSE06 single point with band energies (12 atoms, 70 k-points, bands at 1 k-point): 97 s on 16 vCPUs (AMD EPYC).", "Our DFT code, r²SCAN single point with band energies (12 atoms, 72 k-points, bands at 4 k-points): 20 s on 4 vCPUs (Intel Xeon).", "Our DFT code, r²SCAN DFPT Γ-point phonons, permittivity and Born charges with their ground state (12 atoms, 80 k-points, further k-points of its own for the field's response): 91 s on 16 vCPUs (Intel Xeon).", "pydefect, finite-size charge corrections, 11 runs: 2 to 3 s each on 4 vCPUs, summing to 23 s.", "Its runs, timed or not, include those on the perfect crystal, and the semilocal search for the defect's structures."]}}